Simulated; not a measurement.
{"what": "Modifying a surface, as before an etch: NH₂ replaced by F, on β-Si₃N₄(0001) with 6.0 NH₂ and 6.0 NH per nm²", "coverage": "3 exchanges in the cell, which is 2.0 per nm², or 1 for each (1×1) cell of the unreconstructed face", "series": "The coverage changes, through 1, 3, 6 and 9 in the cell.", "method": "Plane-wave PAW DFT in our DFT code, with a smooth cutoff centred on 570 eV, a Γ-centred 2×2 mesh, a dipole correction, and Gaussian smearing of 0.02 eV, extrapolated to zero. Slabs and gases were relaxed in r²SCAN+rVV10. RPBE, rev-vdW-DF2 and HSE06 are single points on the r²SCAN+rVV10 structures and lattice, and of those only rev-vdW-DF2 has dispersion. The cell keeps the untreated lattice, so a modified layer can be strained. Energies have no zero-point, thermal or spin–orbit terms, and none is a barrier. Each slab's energy had a search for lower electronic states, spin-polarised ones included (a lighter one in HSE06). Each gas is the lowest of a few shapes, in each functional's own lowest spin, which needn't be the measured ground state.", "starting_surface": "H₄₅N₆₉Si₄₅, over 149.9 Å². The slab was cut from the bulk crystal, with five atomic planes. Its lowest layers are held at the bulk's places, and their cut bonds are capped with H. Its top was annealed with the learned potential PET-MAD-S 1.6, and r²SCAN+rVV10 then chose among several forms. The crystal's own narrow channels run straight through the slab, to its held back.", "search": "Basin hopping with short anneals, on the learned potentials PET-MAD-XS and PET-MAD-S (1.6), which have no spin, tried 5,507 structures, with the added atoms on the surface, in its bonds and beneath it. The lowest structures with other added elements were also tried here, first on a learned potential. The surface's own atoms could move, but none was added or lost beyond the exchange, which fixes only the net composition. A structure didn't count if a molecule had come off (but for a hydride that hydrogen bonds hold), if two like added atoms had bonded, if one lay among the held atoms, or if it stood over 6 Å above the starting top. DFT calculated 15 of them and relaxed 9, with PET-MAD-S choosing the optimiser's steps. The lowest in this cell needn't be the real surface's form, nor one that it can reach.", "known_errors": "This surface's values haven't been checked against measurements. On elemental metals, r²SCAN+rVV10 overbound 14 measured adatoms by a mean 12% of their bonds (0.41 eV), and RPBE erred by 5%. Against nine measured enthalpies of reactions among main-group gases, the bare electronic energies were off by a mean 2% (0.16 eV) in r²SCAN+rVV10, 8% in RPBE, 5% in rev-vdW-DF2 and 2% in HSE06. Against four of tungsten's fluorides, which also lack spin–orbit coupling, r²SCAN+rVV10 overbound by a mean 7% (0.9 eV). Removal energies haven't been checked against measurements, and aren't etch rates. They can jump by several eV between coverages, with how well the hole heals. Of about 1,600 whose remaining atoms another calculation also reached, a fifth were over 10% lower with the rest in its lowest known form. RPBE's removal energies can be far below the others'. In one test each on Si, TiN and HfO₂, relaxing the slabs in RPBE at its own volume raised them by 1, 5 and 19% (up to 0.65 eV), which closed under a fifth of that difference. A second search, twice as hard and from another seed, ended over 0.05 eV a cell above or below the first in 3 of 78 plain overlayers, and in 33 of 76 rebuilt layers. Those 33 differed by a median 3% of the mean reaction energy (0.04 eV), and four by over 10%. On the same structures and one k-point, VASP differed from our DFT code by a mean 0.7% in both 173 reaction energies (0.01 eV) and 100 removal energies (0.03 eV).", "lowest_structure_in_r²SCAN+rVV10": "The added atoms lie on the surface, and break none of its back bonds.", "reaction_energies_eV (negative is downhill)": [{"reaction": "NH₂(surface) + HF(g) → F(surface) + NH₃(g)", "mean_from_the_starting_surface": {"r²SCAN+rVV10": -1.08, "RPBE": -1.18, "rev-vdW-DF2": -1.0, "HSE06": -1.1}, "methods_on_its_sign": "they agree", "mean_from_1_to_3_in_the_cell": {"r²SCAN+rVV10": -1.11, "RPBE": -1.21, "rev-vdW-DF2": -1.02, "HSE06": -1.13}}, {"reaction": "NH₂(surface) + 1/2 F₂(g) → F(surface) + 1/2 N₂(g) + H₂(g)", "mean_from_the_starting_surface": {"r²SCAN+rVV10": -2.9, "RPBE": -3.08, "rev-vdW-DF2": -2.87, "HSE06": -2.9}, "methods_on_its_sign": "they agree"}], "the_modified_layer": {"about": "All in r²SCAN+rVV10, as means over each group. For the surface's own atoms, two numbers are the values before and after the modification. Bonds are judged by distance. A back bond joins two of the starting surface's atoms, other than H and terminal groups, and counts as broken once it's 25% longer or another atom has gone into it. ICOHP (more negative for a stronger covalent bond, and not a bond energy) and the bond order ICOBI come from our DFT code's own, still provisional projection, and compare only between bonds of the same elements. Bader's charges are left out where their basins are in doubt. Löwdin's depend on the projection, and show only trends.", "added_atoms": [{"atoms": "3 F, bonded to 1 Si", "height_over_those_Å": 1.29, "Bader_charge_e": -0.89, "Löwdin_charge_e": -0.5, "F–Si": {"length_Å": 1.607, "ICOHP_eV": -8.54, "ICOBI": 0.62}}], "lowest_and_highest_added_atom_over_the_starting_top_Å": [-1.02, -1.02], "mean_distance_to_the_nearest_like_added_atom_Å": {"F": 4.75}, "the_surface's_atoms": [{"atoms": "3 Si, bonded to 1 F of the added atoms", "rise_Å": -0.05, "Bader_charge_e": [3.22, 3.26], "change_of_Löwdin_charge_e": 0.14, "back_bonds_an_atom": {"before": 3.0, "kept": 3.0}, "kept_back_bonds": {"to": "N", "length_Å": [1.723, 1.709], "ICOHP_eV": [-8.21, -8.45], "ICOBI": [0.793, 0.814]}}], "broken_back_bonds_in_the_cell": 0}, "levels_eV": {"about": "The edges are the highest filled and lowest empty levels on the mesh, from the vacuum over the top face. The whole slab's are often states of its untreated back, so the upper half's take only levels with a third or more of their weight above about the starting slab's middle, and can jump by 1 eV or more as a level crosses that share. They are a thin slab's, which may be surface states, and aren't the bulk's ionisation energy or electron affinity.", "edges": {"r²SCAN+rVV10": {"before": {"whole_slab": [-4.25, -0.52], "upper_half": [-4.41, -0.52]}, "after": {"whole_slab": [-4.79, -0.53], "upper_half": [-4.89, -0.53]}}, "HSE06": {"before": {"whole_slab": [-4.84, -0.63], "upper_half": [-5.01, -0.63]}, "after": {"whole_slab": [-5.41, -0.64], "upper_half": [-5.51, -0.64]}}}, "rise_of_the_vacuum_level_over_the_held_atoms'_potential": {"r²SCAN+rVV10": 0.55, "RPBE": 0.54, "rev-vdW-DF2": 0.54, "HSE06": 0.58}}, "other_structures": {"others_that_r²SCAN+rVV10_relaxed_to_within_0.01_to_0.2_eV_a_cell": 5, "some_with_other_sites_or_bonds (which needn't be the next lowest)": [{"r²SCAN+rVV10_energy_above_this_one_eV_a_cell": 1.07, "added_atoms": "3 F bonded to 1 Si. Broken bonds of the surface's own: 1. New ones: 1."}]}, "structure": {"about": "Relaxed in r²SCAN+rVV10, in Cartesian Å, and without its 81 deepest atoms.", "cell": [[13.158, 0.0, 0.0], [-6.579, 11.395, 0.0], [0.0, 0.0, 29.0]], "added": ["F 8.60 5.20 10.26", "F 0.20 5.14 10.26", "F 10.93 1.05 10.26"], "others": ["H -2.71 8.38 11.28", "H 2.04 1.96 11.28", "H 7.25 1.05 11.28", "H 2.12 9.55 11.27", "H 3.83 4.66 11.27", "H 7.21 8.58 11.27", "H 6.10 2.06 10.62", "H 1.74 0.46 10.62", "H -1.27 8.88 10.62", "H 6.08 9.62 10.61", "H 5.29 5.12 10.61", "H 1.78 8.05 10.61", "N -2.25 8.71 10.45", "N 6.74 1.29 10.45", "N 2.09 1.39 10.45", "N 6.73 8.87 10.43", "N 4.32 4.93 10.43", "N 2.11 8.99 10.43", "H -1.93 5.74 9.79", "H 9.15 3.05 9.79", "H -0.64 2.60 9.79", "H -3.67 10.31 9.64", "H -0.51 10.66 9.64", "H 4.19 1.82 9.64", "H 2.91 6.46 9.63", "H 6.11 6.88 9.63", "H 4.14 9.45 9.63", "N -4.38 7.60 9.16", "N 2.20 3.79 9.16", "N 8.76 0.00 9.16", "Si -2.67 7.83 9.03", "Si 1.54 2.20 9.03", "Si 7.71 1.37 9.03", "Si 1.53 9.80 9.02", "Si 3.91 4.02 9.02", "Si 7.72 8.97 9.02", "Si 8.13 6.03 8.97", "Si 10.45 0.23 8.97", "Si 1.16 5.13 8.97", "N 4.57 10.08 8.95", "N 2.15 6.52 8.95", "N 6.44 6.20 8.95", "N 4.58 2.45 8.94", "N -0.16 10.00 8.94", "N -4.42 10.34 8.94", "N -1.99 6.27 8.93", "N -0.15 2.38 8.93", "N 8.72 2.74 8.93", "N 4.39 7.60 7.68", "N 4.39 0.00 7.65", "N -2.19 3.80 7.64", "Si 2.66 7.40 7.57", "Si 5.08 9.19 7.57", "Si 5.42 6.20 7.57", "N 1.95 8.97 7.56", "N 6.79 9.02 7.56", "N 4.41 4.80 7.56", "Si 5.08 1.58 7.56", "Si -3.91 11.20 7.56", "Si -1.17 10.00 7.56", "Si 9.25 3.60 7.56", "Si -1.16 2.41 7.56", "Si -1.50 5.38 7.56", "N -2.19 8.61 7.55", "N 6.80 1.40 7.55", "N 1.97 1.39 7.55", "N 8.56 5.19 7.54", "N 10.96 1.02 7.54", "N 0.22 5.19 7.54"]}, "run_times": ["r²SCAN+rVV10 relaxation of the starting surface in our DFT code, with other functionals' single points (159 atoms): 418 s on 16 vCPUs (AMD EPYC).", "r²SCAN+rVV10 relaxations of a gas in our DFT code, with other functionals' single points, 5 runs (2 to 4 atoms): 29 to 1,851 s each on 8 vCPUs (AMD EPYC).", "relaxations with the treatment undone, on the learned potential PET-MAD-S (1.6): 538 s on 16 vCPUs (Intel Xeon).", "HSE06 single points in our DFT code, from r²SCAN+rVV10's states (159 atoms): 39 s on one H100.", "basin hopping on the learned potentials PET-MAD-XS and PET-MAD-S (1.6), 2 runs (153 atoms): 3,119 to 3,959 s each on 16 vCPUs (AMD EPYC).", "r²SCAN+rVV10 relaxations of a coverage's candidates in our DFT code, with other functionals' single points (153 atoms): 2,083 s on 16 vCPUs (AMD EPYC).", "relaxations with a learned potential, and not DFT (153 atoms): 1 s on one shared H100.", "a look for atoms to remove, on the learned potential PET-MAD-S (1.6): 2 s on 16 vCPUs (AMD EPYC).", "HSE06 single points in our DFT code, from r²SCAN+rVV10's states (153 atoms): 36 s on one H200."]}